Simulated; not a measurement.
{"formula": "CaAgF5", "space_group": "P-1", "property": "altermagnetism and spin splitting", "method": {"name": "r²SCAN", "program": "dft", "known_error": "Its classing of a given order agreed with a second analysis for all 137 antiferromagnets in our tests, so it is as sure as the calculated order and structure."}, "notes": ["These values belong to the calculated collinear order, which may well not be the real one, and another order would have others.", "The remaining notes are on the crystal's structure and ground state.", "r²SCAN can choose the wrong magnetic order, or give one to a crystal that really has none."], "caution": "The crystal's structure or ground state is in some doubt; see the notes after the results.", "structure": {"cell": {"a": 5.639, "b": 5.812, "c": 7.967, "alpha": 107.95, "beta": 95.84, "gamma": 110.07}, "sites": [["Ag", "1a", 0, 0, 0], ["Ag", "1g", 0, 0.5, 0.5], ["Ca", "2i", 0.4634, 0.228, 0.7636], ["F", "2i", 0.1171, 0.8868, 0.7627], ["F", "2i", 0.2172, 0.3749, 0.6156], ["F", "2i", 0.2545, 0.8933, 0.1275], ["F", "2i", 0.3062, 0.3511, 0.038], ["F", "2i", 0.3083, 0.761, 0.4704]], "relaxed_in": "r²SCAN", "starting_structure": "a calculated one from the Materials Project"}, "values": {"is_altermagnet": false, "largest_spin_moment_within_a_sphere_μB": 0.97}, "ground_state": {"method": "r²SCAN", "program": "dft", "energy_above_hull_meV_per_atom": 77, "magnetic_order": "antiferromagnetic", "kind_of_order_is_decided_in_this_method": false}, "notes_on_the_results": {"notes": ["In the calculated order, spins are opposed in all of the Ag1–Ag1 pairs at 5.64 Å and in none at 5.81 Å. An element's sites are numbered as they come in the structure. The real crystal's pattern can be another.", "It isn't an altermagnet, since a translation takes one spin's atoms to the other's, which makes the two spins' bands the same at every k-point. None of the orders that were searched is one.", "The remaining notes are on the crystal's structure and ground state.", "Started from a learned potential's guess instead, DFT relaxes the crystal into another form, with space group P-1 and 13.68 Å³ per atom, which is 22 meV per atom lower, and which the energy above the hull doesn't count.", "Another structure of this formula, one from the Materials Project in space group P-1 too but 13% smaller in volume, lies 13 meV per atom below the crystal.", "Without a U, the gap in r²SCAN of a compound with moments on an open d shell can be several times too narrow."]}}